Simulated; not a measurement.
{"formula": "In4As3Se", "space_group": "I-42m", "property": "Bader charges", "method": {"name": "r²SCAN+rVV10, with Bader's analysis of the density", "program": "our DFT code", "known_error": "In our tests on over 100 crystals, our DFT code's and VASP's mean charges of an element differed by 0.01 e in the median, and by about 0.3 e at most, in perchlorates, where our DFT code's match a calculation with all the electrons."}, "notes": ["A Bader charge is not an oxidation state: in a salt it's usually smaller, and in an alloy it also counts how the atoms share the space.", "Our own script averages the atoms' charges, and gives any maximum of the density on a bond between two like atoms of a non-metal or metalloid to those atoms.", "Electrons between the atoms, as in an electride, count as an atom's unless the density has a maximum there."], "structure": {"cell": {"a": 6.181, "c": 12.36}, "sites": [["In", "8i", 0.2431, 0.2431, 0.1281], ["As", "2a", 0, 0, 0], ["As", "4d", 0, 0.5, 0.25], ["Se", "2b", 0, 0, 0.5]], "relaxed_in": "r²SCAN+rVV10", "starting_structure": "a calculated one from the Materials Project"}, "values": {"mean_charges_e": {"In": 0.81, "As": -0.8, "Se": -0.85}, "mean_basin_volumes_Å3": {"In": 24.9, "As": 33.8, "Se": 35.4}}, "ground_state": {"method": "r²SCAN+rVV10", "program": "our DFT code", "energy_above_hull_meV_per_atom": 104, "magnetic_order": "none"}, "run_times": {"this_property": ["Our DFT code, r²SCAN+rVV10 single point with Bader charges (8 atoms, 392 k-points): 32 s on 4 vCPUs (AMD EPYC)."]}}